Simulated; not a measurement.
{"step": "AlFI2* → AlFI* + I*", "face": "CoAl(110)", "about": "Part of a network of reactions for the thermal atomic layer deposition of CoAl on itself. The slab was cut from the crystal at rev-vdW-DF2's lattice (a = 2.839 Å), and is 6.2 Å thick, with its lowest 50% of atoms held and Al and Co outermost. It's the face that NiAl and RhAl have lowest in rev-vdW-DF2, and its surface energy is 5% above that of CoAl's own lowest, (210), at the middle of the film's range of chemical potentials. In rev-vdW-DF2's tests of this slab with Cl, CO and an adatom, a finer k-mesh than the energies' moved an energy of adsorption by up to 0.02 eV (0.8%), a wider cell (where the site was the same) by 0.006 eV (0.3%), and more held layers by 0.04 eV (1.9%), where the percentages are of those energies' mean size. The clean slab has no moment in rev-vdW-DF2, but r²SCAN+rVV10 has a magnetic state that is 41 meV an atom lower, which isn't used.", "method": "Plane-wave PAW DFT in our DFT code. rev-vdW-DF2 made the structures and vibrations, from starts that learned potentials proposed, and r²SCAN+rVV10, optB88-vdW and RPBE are single points on those structures. optB88-vdW is close kin to rev-vdW-DF2, so their agreement shows little, and RPBE has no dispersion, so it binds large fragments too weakly. A star marks what is adsorbed. Each fragment is alone in its cell on a clean face, where a film that grows is crowded and rough. Energies are electronic, with no zero-point energy unless they say so. The slab is Al32Co32, with its lowest 32 atoms held, in a cell of 0.91 nm² by 22.5 Å, with a dipole correction. Its k-mesh is 2×2 shifted for structures and 3×3 shifted for energies, which are extrapolated from a Gaussian smearing of 0.2 eV. Each energy had a search for lower electronic states. rev-vdW-DF2's also tested for a magnet, and the other methods have spin only where it found one. Wavenumbers are with the slab held still, so by the reduced mass the stretch of a bond to one of its atoms is too low, by up to about half where that atom is much the lighter. Reactants and products are each at their lowest found, and apart, from runs that aren't among those timed here. Free molecules and solids were relaxed in rev-vdW-DF2 too, in cells and meshes of their own, and each method has one cutoff for them and the slab. Atoms count as bonded within 1.22 times the sum of their covalent radii plus 0.1 Å, and hollows of different stacking aren't told apart.", "search": "The learned potential PET-MAD began 18 scans and 40 guesses with the bonds half made, and refined the lowest, which it also tried at 24 other places. Another learned potential climbed from 32 copies of the lowest tops. DFT tried 2 of the lowest paths, and a lower one may exist. Moves between sites and conformers are taken to be faster than the step. One calculator jumped between all these structures, which is the likely cause of any warning on its trajectory's energy.", "known_errors": ["Against 15 barriers of small molecules on Ru, Rh, Ir and NiAl, derived from measurements (three are those of functionals that match molecular beams, one of them RPBE), the mean absolute error was 0.41 eV (46% of the mean size) in rev-vdW-DF2, 0.50 (55%) in r²SCAN+rVV10, 0.35 (39%) in optB88-vdW and 0.16 (18%) in RPBE. On average rev-vdW-DF2 put the 7 from the gas 0.56 eV (77%) too low, the 5 splittings on the surface 0.29 eV (31%) too low and the 3 recombinations 0.28 eV (22%) too high. In rev-vdW-DF2, 29 differences between them of over 0.2 eV (0.87 on average) were 58% off, and 86% had the right sign. So rev-vdW-DF2 missed our pass mark (0.2 eV and 25%, with differences under 50% off and 85% right in sign). RPBE met it. Trends between faces are barely tested. No measured case had a halogen, a precursor or a large ligand, or was on Mo or a silicide.", "In all 26 whole reactions that were checked against tabulated enthalpies (of metal halides, carbonyls and RuO₄), all four methods put the way from the gaseous precursor to the film too far uphill, by a mean 1.6 to 1.9 eV a molecule (47% to 57% of the mean size). Their spread doesn't show this error, and how it's shared among the steps is unknown.", "A random 162 steps were searched again on PET-MAD alone, about three times as hard and from another seed. In rev-vdW-DF2 its top was over 0.1 eV lower (about 14% of a typical barrier) in 24, and that much higher in 11. Only 10 of the lower ones were converged saddles that lead to the products, and those were at most 0.5 eV lower.", "As a test of the program alone, VASP made r²SCAN+rVV10 single points on the same structures for 1099 steps of smaller fragments without spin. Its barriers differed from our DFT code's by a mean 0.004 eV (0.6% of their mean size), and by at most 0.03."], "outcome": "The top is a saddle that was converged on DFT's forces, with a negative curvature along its mode. DFT relaxations from its two sides gave the structures before and after it. Those could stop at 0.05 eV/Å, so either may be a shelf and no true minimum.", "top_above_the_reactants_eV": {"rev-vdW-DF2": 0.17, "r²SCAN+rVV10": 0.24, "optB88-vdW": 0.12, "RPBE": 0.14, "range": "0.12 eV, 72% of their mean size (0.12 eV without RPBE)"}, "top_above_the_free_molecule_eV": {"rev-vdW-DF2": -3.34, "r²SCAN+rVV10": -3.65, "optB88-vdW": -3.19, "RPBE": -2.04, "range": "1.61 eV, 53% of their mean size (0.46 eV without RPBE)", "signs": "agree"}, "reaction_energy_eV": {"rev-vdW-DF2": -0.43, "r²SCAN+rVV10": -0.51, "optB88-vdW": -0.43, "RPBE": -0.49, "range": "0.08 eV, 17% of their mean size (0.08 eV without RPBE)", "signs": "agree"}, "rates": {"about": "By transition-state theory, at kT/h over the highest in free energy of the top and the two sides, with no tunnelling, diffusion or count of equivalent paths. Where two fragments meet, a constant is per site, and is to be multiplied by both coverages. The adsorbate's atoms vibrate harmonically on a rigid slab, with imaginary modes and those under 50 cm⁻¹ raised to that, which understates the entropy of what is loosely bound.", "°C": [200, 300, 400], "forward": {"rev-vdW-DF2_zero_point_change_to_the_top_eV": -0.01, "rev-vdW-DF2_prefactor_over_the_top_at_300_°C_per_s": "2.6e+12", "log10_rate_constant_per_s": {"rev-vdW-DF2": [10.7, 11.0, 11.2], "r²SCAN+rVV10": [9.9, 10.4, 10.7], "optB88-vdW": [11.2, 11.4, 11.6], "RPBE": [11.0, 11.2, 11.4], "range": [1.3, 1.0, 0.9], "range_without_RPBE": [1.3, 1.0, 0.9]}}, "backward": {"rev-vdW-DF2_zero_point_change_to_the_top_eV": -0.01, "rev-vdW-DF2_prefactor_over_the_top_at_300_°C_per_s": "2.0e+12", "log10_rate_constant_per_s": {"rev-vdW-DF2": [6.0, 7.1, 7.9], "r²SCAN+rVV10": [4.4, 5.8, 6.7], "optB88-vdW": [6.5, 7.5, 8.3], "RPBE": [5.7, 6.8, 7.6], "range": [2.1, 1.7, 1.6], "range_without_RPBE": [2.1, 1.7, 1.6]}}, "from_the_gas": {"about": "Of an ideal gas that is trapped at every collision, and then either leaves or takes this step, on 15 sites a nm².", "collisions_per_site_and_s_at_10_Pa": [4700.0, 4200.0, 3900.0], "log10_chance_per_collision": {"rev-vdW-DF2": [0.0, 0.0, 0.0], "r²SCAN+rVV10": [0.0, 0.0, 0.0], "optB88-vdW": [0.0, 0.0, 0.0], "RPBE": [0.0, 0.0, 0.0], "range": [0.0, 0.0, 0.0], "range_without_RPBE": [0.0, 0.0, 0.0]}}}, "in_rev-vdW-DF2": {"apart": {"AlFI2*": "Al to 2 Al and 2 Co; I to 2 Al and 2 Co (×2)", "AlFI*": "Al to 2 Al and 2 Co; I to 2 Al and 2 Co", "I*": "I to 2 Al and 2 Co"}, "along_the_path": {"before": {"eV_against_the_top_on_the_structures_mesh": -0.13, "parting_Al1–I3_Å": 3.11, "bonded": "Al to 2 Al and 2 Co; I to 2 Al and 2 Co (×2)"}, "top": {"eV_against_the_top_on_the_structures_mesh": 0.0, "parting_Al1–I3_Å": 3.65, "bonded": "Al to 2 Al and 2 Co; I to 1 Al and 1 Co; I to 2 Al and 2 Co"}, "after": {"eV_against_the_top_on_the_structures_mesh": -0.01, "parting_Al1–I3_Å": 3.92, "bonded": "Al to 2 Al and 2 Co; I to 2 Al and 1 Co; I to 2 Al and 2 Co"}}, "at_the_top": {"bonds_to_the_slab_Å": {"Al1–Co(s)": [2.27, 2.46], "Al1–Al(s)": [2.8, 2.8], "I3–Co(s)": [2.57], "I3–Al(s)": [2.96], "I4–Co(s)": [2.58, 2.68], "I4–Al(s)": [3.04, 3.04]}, "own_bonds_Å": {"Al1–F2": 1.66}, "bader_charge_e": 0.03, "bader_charges_e": {"Al1": 1.64, "F2": -0.88, "I3": -0.4, "I4": -0.33}, "work_function_eV": {"clean": 5.0, "with_it": 5.21}, "d_band_centre_of_the_bonded_atoms_when_clean_eV": -0.72, "largest_move_of_a_slab_atom_Å": 0.2, "wavenumbers_cm-1": "14i 32 38 66 75 106 112 121 160 184 241 818", "structure_Å": "Al1 0.00 0.00 1.79; F2 0.05 0.04 3.45; I3 -2.51 -2.59 2.35; I4 1.89 2.68 2.14; Al(s) -1.55 1.42 -0.06; Al(s) 1.84 -0.98 -0.07; Co(s) 0.97 1.38 0.00; Co(s) -0.64 -0.90 -0.19; Al(s) -3.15 -0.90 0.01; Co(s) -2.25 -3.24 -0.13; Al(s) 0.07 3.74 -0.05; Al(s) 3.49 1.32 -0.06; Co(s) 2.57 3.64 -0.16"}}, "notes": ["No barrier was sought between the gas and its adsorbed state."], "doubts": ["Some of these results are doubtful; see the notes after them."], "notes_on_the_results": {"doubts": ["AlFI* is 0.50 eV higher in rev-vdW-DF2 in the lowest pose found with no bond past the usual limit."]}, "run_times": ["a search for a fragment's poses with the learned potential PET-MAD (68 atoms): 555 s on 16 vCPUs (Intel Xeon).", "a search for a step's saddles with the learned potential PET-MAD (68 atoms): 479 s on 16 vCPUs (AMD EPYC).", "rev-vdW-DF2 search for a saddle and its ends in our DFT code, with the learned potential PET-MAD choosing the steps, 2 runs (68 atoms): 199 to 682 s each on 16 vCPUs (AMD EPYC, Intel Xeon).", "rev-vdW-DF2 relaxation of a slab in our DFT code (64 atoms): 17 s on 16 vCPUs (AMD EPYC).", "rev-vdW-DF2 single point on a slab in our DFT code, with a search for lower electronic states, 3 runs (64 to 68 atoms): 11 to 332 s each on 16 vCPUs (AMD EPYC).", "r²SCAN+rVV10 single point on a slab in our DFT code, with a search for lower electronic states, 2 runs (64 to 68 atoms): 62 to 79 s each on 16 vCPUs (AMD EPYC).", "optB88-vdW single point on a slab in our DFT code, with a search for lower electronic states, 2 runs (64 to 68 atoms): 23 to 26 s each on 16 vCPUs (AMD EPYC).", "RPBE single point on a slab in our DFT code, with a search for lower electronic states, 2 runs (64 to 68 atoms): 15 to 35 s each on 16 vCPUs (AMD EPYC).", "searches for saddles and their ends with a learned potential, and not DFT (68 atoms): 21 s on one shared H100.", "rev-vdW-DF2 force constants of an adsorbate by finite differences in our DFT code (68 atoms): 285 s on 16 vCPUs (Intel Xeon)."]}